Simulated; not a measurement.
{"material": "amorphous SiO₂/largely crystalline HfO₂ with an oxide layer of 75% Nb and 25% Li", "family": "dipole layers between amorphous silica and largely crystalline hafnia", "design": {"dopant": "Li", "codopant": "Nb", "share": 75}, "added_cations_1e14_per_cm2": {"Li": 1.81, "Nb": 5.44}, "method": "Learned potentials made this structure. NEP89 quenched the two films, and PET-MAD relaxed them, and then, with every mass set to 25 u, melted the middle of the stack at 5000 K, held it at 3200 K for 4.5 ps, cooled it to 1400 K in 9 ps and then to 100 K, and relaxed it. r²SCAN at 500 eV (PAW, Γ point, dipole correction) then relaxed it for up to 12 steps, towards 0.12 eV/Å. Atoms tagged 0 stayed where the potentials put them, and those tagged 2 moved as one body. The undoped stacks' and crystalline oxides' values were calculated beforehand in the DFT code, with the same PAW files. A threshold shift is the vacuum step of a blank, which is the same stack with a layer of HfO₂, less this stack's.", "check_against_measurements": "This method missed its check: for six elements, differences between mean shifts were 0.32 V off, where 0.25 was allowed and predicting no change gives 0.44. That supports a large change's direction, and not its size. The other quantities are unchecked. No measured shift was compared for Li. No measured shift was compared for Nb.", "limits": "There is no silicon channel, gate metal or fixed charge, and the layer was put at the interface by hand. The potentials have no explicit long-range electrostatics. PET-MAD's energies favour large dipoles more than r²SCAN's do, so it probably exaggerates differences between layers. The slab's free faces can set its gap. The melt's height is fixed by an assumed volume for each oxide, which the added thickness mostly repeats.", "note": "This is one small glass. Its step scatters from glass to glass by 0.6 to 1.2 V, depending on the layer, so only the mean of many is a prediction. A state's shares are as the DFT code divides it among the atoms, and another division would give other shares.", "zero_of_the_shifts": "The blank only adds HfO₂ to HfO₂, which should shift nothing, yet its vacuum step lies 0.26 ± 0.05 V from that of the stack with no layer, for an unknown cause. So the zero of these shifts is unsure by about that much, and those from the blank were mostly more negative than the measured ones.", "threshold_shift_of_all_cells_V": {"mean": -0.38, "standard_error": 0.066, "cells": 128, "mean_from_the_stack_with_no_layer": -0.116}, "r2SCAN": {"vacuum_step_hafnia_less_silica_eV": -1.023, "slab_gap_eV": 3.008, "highest_filled_state_shares": {"O": 0.93, "Si": 0.07, "Hf": 0.0, "Nb": 0.0, "Li": 0.0}, "lowest_empty_state_shares": {"O": 0.31, "Si": 0.0, "Hf": 0.05, "Nb": 0.64, "Li": 0.0}, "threshold_shift_V": 0.139, "largest_force_left_eV_per_angstrom": 0.053, "dopants": {"Li": {"effective_coordination_number": 3.09, "oxygen_bond_angstrom": 1.924, "share_of_its_oxygens_on_Si": 0.0, "share_of_its_oxygens_on_Hf": 0.83}, "Nb": {"effective_coordination_number": 4.65, "oxygen_bond_angstrom": 1.912, "share_of_its_oxygens_on_Si": 0.15, "share_of_its_oxygens_on_Hf": 0.69}}, "Si_O_Si_bridges": 45, "oxygens_on_one_Si": 5, "O_O_bonds": 0}, "structure_from_the_learned_potentials": {"cell_angstrom": [10.5, 10.5, 29.0], "elements": "O Si O O O O Si O O O Si O O Si O O Si Si Si O O Si O O O Si Si O Si O O O Si O O Si Si O O Si O Si O Si O O O O Si Si O O Si O O Si O O Si O O O O O O O Si O O O Si O O O Hf O O O O O Hf O O Hf O O Hf O O O Hf O O O Hf O O O Hf O Hf O O O O O O O O O O O Hf O O Hf Hf Hf O O Hf O O Hf Hf Hf Hf Hf Hf Hf O O O Hf Hf Hf O O O O O O Hf O Nb Nb O O O O O O O O Nb O Nb Li Nb O O O O O O Li Nb O", "tags": "010010001011001101110100101100110100100110001000000100100001011101101111112212221112112212212112212111222112122222112122222121222111111121111212111111111111111111111111", "positions_angstrom": [[7.891, 5.193, 6.262], [9.364, 1.787, 10.285], [6.822, 0.282, 7.991], [1.609, 0.13, 7.942], [1.828, 1.586, 10.244], [0.536, 1.276, 5.82], [8.693, 3.921, 6.926], [8.406, 7.182, 7.963], [3.436, 8.847, 11.754], [0.491, 7.145, 7.855], [9.05, 4.63, 10.046], [7.829, 1.796, 9.797], [2.058, 3.404, 5.312], [9.74, 7.282, 8.902], [9.801, 6.093, 10.012], [6.962, 8.77, 9.869], [4.563, 2.6, 8.2], [2.099, 8.057, 11.312], [4.226, 3.896, 13.001], [7.659, 4.868, 10.827], [5.439, 8.671, 7.695], [9.819, 9.404, 11.095], [3.94, 5.146, 5.173], [1.858, 6.798, 5.582], [2.072, 4.952, 9.324], [4.308, 0.776, 5.872], [6.888, 5.402, 12.141], [0.819, 9.033, 11.572], [6.03, 9.64, 8.845], [7.02, 7.79, 5.789], [5.92, 9.546, 12.116], [3.895, 0.925, 11.794], [7.302, 1.797, 8.258], [9.775, 8.743, 9.594], [4.41, 7.724, 5.427], [0.564, 7.515, 6.259], [7.016, 8.502, 11.482], [9.622, 7.086, 5.631], [4.414, 2.258, 5.123], [3.197, 2.126, 10.936], [9.637, 0.522, 11.261], [1.221, 1.483, 8.744], [6.127, 2.892, 8.298], [3.434, 6.524, 5.909], [3.098, 3.387, 11.939], [3.928, 3.719, 7.246], [5.436, 10.142, 5.514], [4.317, 1.161, 7.463], [8.194, 6.815, 6.382], [3.628, 3.622, 5.657], [8.135, 2.38, 6.974], [1.804, 6.769, 12.241], [0.884, 2.815, 6.241], [3.536, 6.479, 7.519], [10.129, 1.426, 8.916], [1.424, 10.497, 6.32], [8.848, 4.271, 8.486], [2.868, 0.084, 5.584], [5.616, 8.594, 6.078], [9.738, 3.312, 10.761], [0.703, 9.109, 6.001], [6.593, 6.992, 11.908], [3.161, 3.87, 16.597], [4.817, 10.144, 9.793], [10.112, 3.799, 6.152], [4.089, 2.602, 9.707], [2.529, 6.303, 8.807], [1.507, 2.741, 7.757], [1.972, 7.052, 15.254], [8.565, 8.768, 11.934], [4.52, 9.991, 11.39], [2.399, 7.621, 9.752], [1.651, 9.038, 18.087], [6.648, 8.865, 16.731], [10.133, 0.749, 22.348], [8.385, 10.132, 22.061], [10.037, 1.079, 19.976], [6.633, 9.81, 23.872], [8.384, 7.409, 21.869], [8.381, 2.159, 21.861], [10.454, 10.279, 18.164], [0.89, 3.685, 17.965], [6.541, 6.258, 20.182], [4.882, 8.663, 23.45], [8.415, 3.928, 18.297], [8.486, 6.474, 18.347], [1.382, 8.665, 23.453], [1.382, 4.886, 22.063], [7.664, 1.384, 17.962], [4.882, 10.133, 22.058], [8.382, 3.41, 23.447], [3.001, 3.582, 19.73], [8.383, 4.884, 22.061], [1.352, 6.223, 18.263], [8.497, 7.861, 19.781], [3.134, 2.118, 23.817], [3.137, 7.369, 23.826], [4.477, 2.66, 14.009], [6.632, 5.998, 22.352], [3.105, 1.096, 20.247], [0.3, 3.191, 16.031], [1.771, 2.224, 15.067], [4.88, 4.885, 22.062], [6.629, 7.37, 23.82], [6.632, 2.118, 23.815], [4.795, 6.397, 18.097], [5.534, 4.518, 12.28], [4.879, 7.41, 21.866], [10.288, 8.85, 19.808], [4.88, 2.159, 21.861], [10.129, 2.116, 23.82], [1.382, 10.134, 22.06], [3.132, 0.749, 22.346], [1.379, 7.412, 21.871], [10.188, 9.122, 16.466], [6.479, 10.181, 18.517], [8.384, 8.662, 23.452], [3.221, 5.001, 18.306], [3.131, 9.811, 23.873], [1.379, 2.161, 21.863], [4.881, 3.41, 23.447], [10.134, 9.809, 23.876], [10.13, 7.367, 23.829], [1.497, 7.69, 19.749], [10.132, 6.0, 22.355], [1.29, 2.432, 19.735], [1.381, 3.412, 23.449], [6.634, 0.747, 22.345], [3.131, 6.0, 22.354], [6.662, 5.056, 18.56], [10.158, 6.317, 20.205], [3.172, 6.265, 20.161], [6.747, 0.968, 20.249], [8.318, 2.381, 19.735], [4.813, 7.643, 19.774], [4.894, 2.508, 19.802], [6.632, 4.558, 23.875], [6.681, 3.561, 20.078], [3.136, 8.853, 20.108], [10.11, 3.696, 20.051], [1.532, 1.095, 18.268], [10.132, 4.557, 23.877], [3.208, 10.392, 18.55], [3.13, 4.558, 23.877], [10.05, 5.092, 18.632], [8.369, 8.909, 16.033], [3.531, 0.647, 16.465], [4.946, 1.072, 18.464], [7.771, 5.202, 13.489], [8.078, 0.062, 15.141], [3.58, 5.1, 13.875], [4.729, 9.048, 18.23], [9.897, 5.159, 16.557], [8.516, 7.292, 15.094], [3.541, 2.275, 15.653], [8.472, 9.432, 18.222], [8.373, 5.342, 15.313], [1.125, 7.818, 16.672], [1.867, 5.881, 13.94], [6.15, 2.151, 15.921], [5.022, 3.927, 18.328], [9.925, 1.51, 16.773], [6.636, 8.756, 19.938], [8.781, 3.269, 15.246], [6.943, 5.278, 16.367], [5.108, 7.819, 16.825], [7.866, 1.752, 16.066], [0.576, 4.631, 14.364]]}, "structure_after_r2SCAN": {"cell_angstrom": [10.5, 10.5, 29.0], "elements": "O Si O O O O Si O O O Si O O Si O O Si Si Si O O Si O O O Si Si O Si O O O Si O O Si Si O O Si O Si O Si O O O O Si Si O O Si O O Si O O Si O O O O O O O Si O O O Si O O O Hf O O O O O Hf O O Hf O O Hf O O O Hf O O O Hf O O O Hf O Hf O O O O O O O O O O O Hf O O Hf Hf Hf O O Hf O O Hf Hf Hf Hf Hf Hf Hf O O O Hf Hf Hf O O O O O O Hf O Nb Nb O O O O O O O O Nb O Nb Li Nb O O O O O O Li Nb O", "tags": "010010001011001101110100101100110100100110001000000100100001011101101111112212221112112212212112212111222112122222112122222121222111111121111212111111111111111111111111", "positions_angstrom": [[7.891, 5.193, 6.262], [9.365, 1.798, 10.28], [6.822, 0.282, 7.991], [1.609, 0.13, 7.942], [1.837, 1.616, 10.242], [0.536, 1.276, 5.82], [8.693, 3.921, 6.926], [8.406, 7.182, 7.963], [3.452, 8.91, 11.742], [0.491, 7.145, 7.855], [9.076, 4.641, 10.045], [7.831, 1.812, 9.793], [2.058, 3.404, 5.312], [9.74, 7.282, 8.902], [9.841, 6.096, 10.002], [6.977, 8.791, 9.858], [4.563, 2.6, 8.2], [2.122, 8.125, 11.283], [4.276, 3.969, 12.983], [7.72, 4.914, 10.864], [5.439, 8.671, 7.695], [9.819, 9.418, 11.078], [3.94, 5.146, 5.173], [1.858, 6.798, 5.582], [2.094, 4.986, 9.355], [4.308, 0.776, 5.872], [6.933, 5.479, 12.157], [0.831, 9.084, 11.533], [6.03, 9.64, 8.845], [7.02, 7.79, 5.789], [5.944, 9.61, 12.096], [3.919, 0.982, 11.784], [7.302, 1.797, 8.258], [9.769, 8.748, 9.582], [4.41, 7.724, 5.427], [0.564, 7.515, 6.259], [7.017, 8.539, 11.47], [9.622, 7.086, 5.631], [4.414, 2.258, 5.123], [3.201, 2.178, 10.94], [9.621, 0.53, 11.252], [1.221, 1.483, 8.744], [6.127, 2.892, 8.298], [3.434, 6.524, 5.909], [3.142, 3.455, 11.925], [3.928, 3.719, 7.246], [5.436, 10.142, 5.514], [4.317, 1.161, 7.463], [8.194, 6.815, 6.382], [3.628, 3.622, 5.657], [8.135, 2.38, 6.974], [1.843, 6.847, 12.219], [0.884, 2.815, 6.241], [3.536, 6.479, 7.519], [10.128, 1.42, 8.913], [1.424, 10.497, 6.32], [8.848, 4.271, 8.486], [2.868, 0.084, 5.584], [5.616, 8.594, 6.078], [9.758, 3.316, 10.75], [0.703, 9.109, 6.001], [6.551, 7.042, 11.864], [3.338, 4.144, 16.647], [4.821, 10.165, 9.781], [10.112, 3.799, 6.152], [4.091, 2.623, 9.701], [2.542, 6.329, 8.818], [1.507, 2.741, 7.757], [2.144, 7.271, 15.237], [8.572, 8.771, 11.92], [4.537, 10.05, 11.382], [2.424, 7.672, 9.729], [1.783, 9.397, 18.084], [6.73, 9.386, 16.676], [10.264, 1.181, 22.357], [8.517, 10.564, 22.07], [10.157, 1.494, 19.988], [6.765, 10.242, 23.882], [8.516, 7.841, 21.878], [8.512, 2.591, 21.871], [10.582, 10.645, 18.148], [1.004, 4.051, 17.967], [6.689, 6.689, 20.192], [5.014, 9.095, 23.459], [8.556, 4.314, 18.316], [8.615, 6.866, 18.349], [1.513, 9.097, 23.463], [1.513, 5.318, 22.073], [7.778, 1.779, 17.967], [5.014, 10.566, 22.068], [8.513, 3.842, 23.457], [3.117, 3.984, 19.721], [8.514, 5.316, 22.071], [1.474, 6.586, 18.268], [8.616, 8.261, 19.783], [3.265, 2.55, 23.826], [3.268, 7.801, 23.835], [4.514, 2.743, 14.001], [6.764, 6.43, 22.362], [3.239, 1.512, 20.261], [0.399, 3.514, 16.06], [1.88, 2.523, 15.157], [5.012, 5.317, 22.071], [6.761, 7.802, 23.83], [6.763, 2.55, 23.824], [4.941, 6.8, 18.096], [5.615, 4.543, 12.281], [5.01, 7.842, 21.875], [10.408, 9.254, 19.801], [5.012, 2.591, 21.871], [10.26, 2.549, 23.83], [1.513, 10.566, 22.07], [3.263, 1.181, 22.356], [1.51, 7.844, 21.88], [10.32, 9.479, 16.458], [6.59, 10.586, 18.504], [8.515, 9.094, 23.461], [3.371, 5.374, 18.295], [3.262, 10.243, 23.883], [1.51, 2.594, 21.873], [5.012, 3.842, 23.456], [10.266, 10.241, 23.886], [10.261, 7.799, 23.839], [1.621, 8.077, 19.744], [10.263, 6.432, 22.364], [1.419, 2.823, 19.741], [1.512, 3.844, 23.459], [6.766, 1.179, 22.355], [3.262, 6.432, 22.363], [6.804, 5.45, 18.594], [10.284, 6.732, 20.21], [3.307, 6.669, 20.158], [6.851, 1.401, 20.251], [8.447, 2.78, 19.741], [4.948, 8.042, 19.78], [5.028, 2.9, 19.812], [6.763, 4.99, 23.884], [6.825, 3.979, 20.095], [3.258, 9.249, 20.127], [10.258, 4.123, 20.073], [1.654, 1.463, 18.295], [10.263, 4.989, 23.887], [3.324, 10.764, 18.583], [3.262, 4.99, 23.886], [10.187, 5.486, 18.642], [8.488, 9.272, 16.054], [3.619, 0.882, 16.486], [5.048, 1.484, 18.453], [7.818, 5.433, 13.513], [8.292, 0.413, 15.12], [3.672, 5.205, 13.843], [4.862, 9.44, 18.257], [9.99, 5.521, 16.547], [8.576, 7.625, 15.123], [3.66, 2.522, 15.712], [8.584, 9.779, 18.179], [8.46, 5.681, 15.33], [1.294, 8.214, 16.602], [2.001, 6.069, 13.952], [6.248, 2.423, 15.898], [5.163, 4.332, 18.371], [10.026, 1.845, 16.81], [6.773, 9.183, 19.939], [8.886, 3.598, 15.267], [7.05, 5.596, 16.399], [5.213, 8.272, 16.81], [7.978, 2.081, 16.057], [0.676, 4.881, 14.377]]}, "run_times": ["melt and quench of 2 cells with the learned potential PET-MAD, 64 runs (168 atoms): 2,368 to 6,025 s each on 4 vCPUs (AMD EPYC, Intel Xeon).", "r²SCAN relaxation, 128 runs (168 atoms): 86 to 1,017 s each on 16 vCPUs (AMD EPYC, Intel Xeon).", "HSE06 single point, 4 runs (168 atoms): 381 to 480 s each on 16 vCPUs (AMD EPYC)."]}